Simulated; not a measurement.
{"property": "capture of carriers at a defect's level", "host": "monoclinic HfO₂", "formula": "HfO2", "space_group": "P2_1/c", "defect": "Ti on a site of Hf next to an interstitial H", "symbol": "Ti_Hf–H_i", "level": "(-1/-2)", "method": "Every value is calculated by DFT, and not measured, in our plane-wave PAW DFT code. Each is under its method's name: the screened hybrid HSE06; DD-r²SCAN, which is r²SCAN with a share of 1/ε∞ = 0.22 of unscreened exact exchange; the middle-range hybrid HISS; or plain r²SCAN, whose gap is too narrow. The cell has 144 sites, on r²SCAN's lattice, with one mean-value k-point and smooth cutoffs centred on 510 eV (HSE06 and HISS) and 540 eV (DD-r²SCAN and r²SCAN). Each charge's start came from a search of many sites, shapes and spins in r²SCAN and HSE06, on an earlier build. HSE06 relaxed those starts. To find two states that a downhill path joins, one charge's structure is then given the other charge and relaxed. Each method relaxed both states at those spins, and followed each along the line through the minima, with closed shells kept unpolarised. Lower electronic states were searched for at both minima's structures, and not at the other points. The points take a looser SCF tolerance than the default, which moved a test's energy by under 0.2 meV. Where the carrier leaves its orbital on the defect, the difference of the two curves is extended as a straight line. Levels have Kumagai and Oba's correction (Phys. Rev. B 89, 195205), and count from that method's own band edges. The ions beyond the cell are added, as a second vibration that a point charge displaces, to the relaxation energies, Huang–Rhys factors, light, barriers and cross-sections. Cross-sections follow Alkauskas, Yan and Van de Walle (Phys. Rev. B 90, 075202), on each method's anharmonic curves. All take HSE06's electron–phonon coupling with the bands within 26 meV of the edge, uncorrected for the cell's charge, and a point charge's Sommerfeld factor at HSE06's harmonic mean mass. That analysis is by our own code. There is no spin–orbit coupling, dispersion term, vibrational entropy or narrowing of the gap by vibrations.", "lab_check": {"result": "This kind missed most of the marks that were set before it was compared with measurements. Only its levels passed. The figures are HSE06's, mostly for Si, Ge and GaN, and no gate oxide or silicon nitride was checked.", "levels": "Passed in HSE06 and DD-r²SCAN, and missed in the other two. 55 of 57 were found, and missed by 0.13 eV on average (10% of the gap), and by up to 0.67. DD-r²SCAN's missed by 0.13, HISS's by 0.18 and r²SCAN's by 0.28. Differences within a host missed by 0.14 eV, which is 90% of their mean size, though those over 0.2 eV had the right sign in 93% of pairs. The only three in oxides (Ga₂O₃ and ZnO) were all about 0.4 eV too shallow (34 to 71% of their depth). HSE06's gaps of GaN and AlN are 8% too narrow, and the other hybrids' 5 to 16% too wide. Oxides' gaps may be further off.", "relaxation_energies": "Missed. 20 were too large by 0.17 eV on average (53% of the measured mean), as an offset and not a factor, and the other hybrids' were larger still. In GaN about 0.07 eV of that comes from how the measured ones are defined. Changes within a host were good to 28%, and those over 0.1 eV had the right sign in 96% of pairs. Ten phonon energies were 37% too low, largely as they leave out the ions beyond the cell.", "light": "Missed. All 16 energies were too low, by 0.45 eV on average (17%; DD-r²SCAN's missed by 12% and HISS's by 11%) and by up to 1.3 in ZnO, though changes over 0.2 eV within a host all had the right sign. Ten widths in GaN were within 11% on average, but their order was unreliable.", "cross_sections": "Missed badly. 30 of 44 got a value. The 16 that release under three times their relaxation energy were off by a median factor of 10, and by up to 10⁵. The other 14 were off by a median factor of about 6,000, and by up to 10¹⁰ or more, nearly all too low, as were all 7 at attractive centres.", "barriers": "Missed. The cross-sections' own had a value for only 11, which missed by 0.02 eV on average, or as much as their size. Of the 16 classical barriers on the curves, 8 were under 0.1 eV, and the rest were 0.12 to 2.3 eV. So a high barrier or a small cross-section here doesn't show that the real capture is slow."}, "known_error": "A random sample, of 69 levels of 25 defects, was repeated in HSE06 in a cell about twice as large, at one k-point. In gaps over 2 eV the levels moved by 0.3% of the gap on average, the relaxation energies by 1.5% of their mean and the barriers by 5% of theirs. In narrower gaps those were 1.3%, 7% and 27%, the last mostly in a few cases. Cross-sections typically moved under twofold, but at worst by over 10⁵ (in Ge). By the later, fuller set of those repeats, about one in nine distances between the minima, and one in seven Huang–Rhys factors, moved by 10% or more. Searching 26 crossings in all coordinates changed their barriers by about 20% of their mean, and lowered 5 by over 0.1 eV. In a small cell, VASP's HSE06 repeated 172 sums of the two relaxation energies to 0.3% of their mean in the wider gaps, and to 0.5% in the narrower. In one more it ended in another electronic state, and was 55% higher. A barrier that rests on an extended curve is rough. Searching 61 defects again, with three times the random moves, found a lower state at 7 of their 183 stable charges (4%).", "definitions": "Q is the mass-weighted distance along the straight line from the higher charge's minimum (x = 0) to the lower's (x = 1). A charge's relaxation energy is its energy at the other's structure above its own minimum. Its phonon energy is from the cell's curvature along Q about that minimum, and its Huang–Rhys factor counts the phonons in its relaxation. A barrier on the curves is the least classical energy at which the two states meet, with the carrier at its band's edge. Tunnelling or a crossing off the line can make a real activation energy far lower, and a repulsive centre's field adds to it. Marcus's is (released − λ)²/4λ, for the mean relaxation energy λ, where the two are within twofold. A capture is inverted if it releases more than the final charge's relaxation energy. Light's energies are vertical ones, between the level and that band's edge. They're given where they lie in the gap and both charges keep the carrier on the defect, and don't show that it glows. A width is at half height, for a Gaussian. It takes one vibration along the line for all those in the cell, and so is narrower than they would give wherever soft and stiff ones both take part. A cross-section is for direct capture by many phonons alone, into one final structure, and is the coefficient over √(3kT/m), with the density-of-states mass. It leaves out capture through excited or hydrogen-like states, other vibrations, Auger capture and light, so a real one can be far larger. The carrier is taken to be in its band, though many oxides trap holes by themselves. A host's atom between the sites, with an empty site beside it, has sometimes just swung aside by about 1 Å, with its bonds whole. A small v is a vacancy.", "notes_with_values_in_HSE06_unless_they_name_another_method": ["In this host HSE06 traps a hole with no defect, about 0.11 eV from its band's edge. So a defect binds one only by as much as its level is deeper than that.", "Some of these results are doubtful; see the notes after them."], "band_gap_eV": {"HSE06": 5.72, "DD-r²SCAN": 6.58, "HISS": 6.58, "r²SCAN": 4.59}, "level_above_valence_band_eV": {"HSE06": 4.38, "DD-r²SCAN": 4.73, "HISS": 4.67, "r²SCAN": 3.86}, "distance_between_the_minima_u½Å": {"HSE06": 2.67, "DD-r²SCAN": 2.71, "HISS": 4.44, "r²SCAN": 2.13}, "longest_move_of_an_atom_Å": {"HSE06": 0.6, "DD-r²SCAN": 0.57, "HISS": 1.18, "r²SCAN": 0.41}, "part_of_each_relaxation_energy_from_ions_beyond_the_cell_eV": 0.28, "states": [{"charge": -1, "net_spin_μB": 0, "structure_in_HSE06": "One Ti lies on a 7-fold site of Hf, with 1 H at 1.62 Å and 7 O at 1.93 to 2.41 Å. One H lies between the sites, with 1 Ti at 1.62 Å, 6 O at 2.07 to 2.42 Å and 1 Hf at 2.45 Å. Those two atoms are 1.62 Å apart.", "relaxation_energy_eV": {"HSE06": 1.2, "DD-r²SCAN": 1.23, "HISS": 1.74, "r²SCAN": 0.98}, "phonon_energy_meV": {"HSE06": 36, "DD-r²SCAN": 35, "HISS": 48, "r²SCAN": 37}, "Huang_Rhys_factor": {"HSE06": 29.0, "DD-r²SCAN": 30.0, "HISS": 34.0, "r²SCAN": 22.0}}, {"charge": -2, "net_spin_μB": 1, "structure_in_HSE06": "One Ti lies on a 7-fold site of Hf, with 1 H at 1.93 Å and 7 O at 2.04 to 2.38 Å. One H lies between the sites, with 1 Ti at 1.93 Å, 1 Hf at 1.98 Å and 4 O at 2.12 to 2.22 Å. Those two atoms are 1.93 Å apart.", "relaxation_is_a_rough_one_from_an_extended_curve_in": "r²SCAN", "relaxation_energy_eV": {"HSE06": 1.21, "DD-r²SCAN": 1.25, "HISS": 1.42, "r²SCAN": 0.97}, "phonon_energy_meV": {"HSE06": 39, "DD-r²SCAN": 39, "HISS": 46, "r²SCAN": 39}, "Huang_Rhys_factor": {"HSE06": 27.0, "DD-r²SCAN": 28.0, "HISS": 28.0, "r²SCAN": 21.0}}], "electron_capture": {"reaction": "Ti_Hf–H_i(-1) + e⁻ → Ti_Hf–H_i(-2)", "centre": "repulsive", "energy_released_eV": {"HSE06": 1.34, "DD-r²SCAN": 1.85, "HISS": 1.91, "r²SCAN": 0.72}, "barrier_rests_on_an_extended_curve_in": "r²SCAN", "barrier_on_the_curves_eV": {"HSE06": 0.0, "r²SCAN": 0.02}, "Marcus's_barrier_eV": {"HSE06": 0.0, "DD-r²SCAN": 0.07, "HISS": 0.02, "r²SCAN": 0.02}, "emitted_light_eV": {"HSE06": 0.13, "DD-r²SCAN": 0.59, "HISS": 0.49}, "absorbed_light_that_frees_the_carrier_eV": {"HSE06": 2.53, "DD-r²SCAN": 3.08, "HISS": 3.65, "r²SCAN": 1.71}, "direct_multiphonon_cross_section_at_300_K_cm²": {"HSE06": 6.3e-17, "DD-r²SCAN": 6.5e-18, "r²SCAN": 2.4e-17}, "its_range_among_the_hybrids_in_decades": 1.0, "in_HSE06": {"coupling_eV_per_u½Å": 0.02, "coupling_taken_at": "Ti_Hf–H_i(-2)", "Sommerfeld_factor_at_300_K": 0.009, "coefficient_at_300_K_cm³_per_s": 5.9e-10, "cross_section_cm²": {"150 K": 1.7e-17, "450 K": 1.1e-16}, "its_activation_energy_near_300_K_eV": 0.04}}, "hole_capture": {"reaction": "Ti_Hf–H_i(-2) + h⁺ → Ti_Hf–H_i(-1)", "centre": "attractive", "energy_released_eV": {"HSE06": 4.38, "DD-r²SCAN": 4.73, "HISS": 4.67, "r²SCAN": 3.86}, "barrier_on_the_curves_eV": {"HSE06": "over 2.5", "DD-r²SCAN": "over 2.5", "HISS": "not found, as the level stops moving", "r²SCAN": "over 2.5"}, "Marcus's_barrier_eV": {"HSE06": 2.1, "DD-r²SCAN": 2.45, "HISS": 1.5, "r²SCAN": 2.14}, "emitted_light_eV": {"HSE06": 3.19, "DD-r²SCAN": 3.5, "HISS": 2.92, "r²SCAN": 2.88}, "its_width_at_0_K_eV": {"HSE06": 0.52, "DD-r²SCAN": 0.52, "HISS": 0.39, "r²SCAN": 0.51}, "absorbed_light_that_frees_the_carrier_eV": {"HSE06": 5.59, "DD-r²SCAN": 5.99, "HISS": 6.09}, "doubts_on_the_cross_section": "In HSE06 the capture releases over three times its relaxation energy, where one vibration gives far too little, and other routes usually take over. An attractive centre often captures much faster through its hydrogen-like states.", "direct_multiphonon_cross_section_at_300_K_cm²": {"HSE06": "under 1e-24", "DD-r²SCAN": "under 1e-24", "r²SCAN": "under 1e-24"}, "in_HSE06": {"coupling_eV_per_u½Å": 0.0073, "coupling_taken_at": "Ti_Hf–H_i(-1)", "Sommerfeld_factor_at_300_K": 30.0}}, "agreement_between_methods": {"the_level_lies": {"in the gap's upper half": "HSE06, DD-r²SCAN, HISS and r²SCAN"}, "the_lower_barrier_on_the_curves_is": {"the electron's": "HSE06, DD-r²SCAN and r²SCAN"}, "the_electron's_capture_is": {"inverted": "HSE06, DD-r²SCAN and HISS", "not inverted": "r²SCAN"}, "the_hole's_capture_is": {"inverted": "HSE06, DD-r²SCAN, HISS and r²SCAN"}, "range_of_λ_among_the_hybrids_as_percent_of_its_mean": 28}, "atoms_in_HSE06": {"orbital_that_takes_the_carrier": "By Löwdin's projections at x = 0.4 and one k-point, which can make like atoms differ, it has 86% on Ti1 (mostly d), and 0% on the half of the atoms that is furthest from the defect.", "bonds_and_near_distances_that_change_most_Å_from_-1_to_-2": ["Hf2–H1 2.981 → 2.427", "Hf1–H1 2.446 → 1.981", "Ti1–H1 1.616 → 1.930", "O1–Ti1 1.934 → 2.057", "O6–Hf3 2.170 → 2.058", "Hf1–O10 2.182 → 2.293"], "columns": "atom | place at x = 0, in Å from the defect's middle | move to x = 1, in Å | moments at x = 0 and 1, in μB | Bader charges likewise", "nearest_atoms": ["H1 | -0.35 -0.05 0.73 | 0.37 0.19 0.43 | 0.00 -0.01 | -0.29 -0.50", "Ti1 | 0.35 0.05 -0.73 | 0.10 0.01 0.00 | 0.00 0.89 | 2.22 2.03", "O1 | -1.22 -1.01 -1.10 | -0.05 0.00 0.01 | 0.00 0.02 | -1.31 -1.34", "O2 | -0.61 1.73 -0.29 | -0.04 -0.02 0.03 | 0.00 0.02 | -1.31 -1.33", "O3 | 1.19 -1.45 0.52 | 0.01 -0.07 0.01 | 0.00 0.01 | -1.37 -1.39", "O4 | -0.28 0.70 -2.69 | 0.04 -0.02 -0.02 | 0.00 0.00 | -1.33 -1.34", "O5 | -1.23 0.80 2.56 | -0.11 0.08 0.10 | 0.00 0.00 | -1.36 -1.35", "O6 | 1.66 1.11 0.78 | 0.18 0.08 -0.02 | 0.00 0.01 | -1.39 -1.39", "O7 | 2.05 1.16 -1.82 | 0.04 0.03 -0.04 | 0.00 0.01 | -1.40 -1.40", "O8 | 1.57 -1.53 -2.06 | 0.02 0.00 -0.01 | 0.00 0.01 | -1.39 -1.39", "O9 | -1.70 -1.90 1.49 | 0.01 0.03 0.00 | 0.00 0.00 | -1.36 -1.36", "Hf1 | 0.03 2.16 1.69 | -0.01 -0.10 -0.05 | 0.00 0.00 | 2.76 2.69", "Hf2 | 2.25 -0.38 2.15 | -0.06 0.02 -0.03 | 0.00 0.00 | 2.77 2.75", "Hf3 | 2.67 2.61 -0.44 | 0.02 0.02 -0.02 | 0.00 0.00 | 2.77 2.77", "O10 | 0.69 3.66 3.14 | 0.02 -0.01 0.01 | 0.00 0.00 | -1.41 -1.41"]}, "curves_in_HSE06": {"columns": "x | Q in u½Å | the cell's energy in eV above its own minimum, of Ti_Hf–H_i(-1) | of Ti_Hf–H_i(-2). Brackets mark a point that the curve leaves out, as one charge's electrons are changing their state there or before it, and a dash one that wasn't obtained.", "points": ["-1.37 | -3.67 | 2.609 | –", "-1.03 | -2.76 | 1.414 | –", "-0.70 | -1.88 | 0.622 | (2.232)", "-0.37 | -0.99 | 0.164 | 1.638", "0.00 | 0.00 | 0.000 | 0.924", "0.20 | 0.53 | 0.042 | 0.620", "0.40 | 1.07 | 0.159 | 0.371", "0.60 | 1.60 | 0.343 | 0.176", "0.80 | 2.14 | 0.593 | 0.047", "1.00 | 2.67 | 0.914 | 0.000", "1.35 | 3.61 | 1.681 | 0.177", "1.63 | 4.36 | 2.546 | 0.628", "1.92 | 5.13 | 3.693 | 1.415", "2.22 | 5.92 | 5.199 | 2.604"]}, "host_crystal": {"primitive_cell_Å": ["5.1136 0.0000 -0.0068", "0.0000 5.1816 0.0000", "-0.8647 0.0000 5.2237"], "supercell_matrix": [[-1, 2, -1], [1, 2, 1], [2, -1, -1]], "nearest_image_Å": 12.4, "means_over_directions_in_r²SCAN": {"optical_permittivity": 4.55, "static_permittivity": 17.6, "mean_longitudinal_optical_phonon_meV": 83}, "masses_of_one_band_and_valley_in_HSE06": {"electron": {"density_of_states": 1.6, "harmonic_mean": 1.3}, "hole": {"density_of_states": 3.1, "harmonic_mean": 2.7}}}, "notes_on_the_results": {"notes_with_values_in_HSE06_unless_they_name_another_method": ["Ti_Hf–H_i(-1) is never the lowest charge (a negative U), by at least 0.31 eV: 0 and -2 are equal at 4.40 eV from the valence band's edge.", "This Ti_Hf–H_i(-2) lies 0.29 eV above the lowest that was found at that charge, and so is metastable. The level between the two charges' lowest states is at 4.09 eV from the valence band's edge.", "In the search for starts this pair at -2 lay above its separated parts at every Fermi level, so there it isn't bound, and would last only while they can't move.", "In HISS an atom ended over 0.25 Å from its start, so the values are for another structure than HSE06's.", "In HISS the level stops moving along the line before it reaches the valence band. An excited state, which an extended curve may follow, or other motions could still take it there, so this doesn't show that holes are captured slowly.", "In HISS an atom moves by over 0.6 Å, so one straight vibration describes the change only roughly."]}, "run_times": ["HSE06 relaxation and search for lower electronic states in our DFT code, 4 runs (145 atoms): 32 to 46 s each on one H100.", "HSE06 in our DFT code: both charges' relaxations, the points of both curves, and the searches for lower electronic states (145 atoms): 266 s on one H100.", "HSE06 relaxation of the perfect supercell, and band edges in the primitive cell, in our DFT code (144 atoms): 19 s on one H200.", "HSE06 electron–phonon couplings with the band edges in our DFT code (145 atoms): 204 s on one H100.", "DD-r²SCAN in our DFT code: both charges' relaxations, the points of both curves, and the searches for lower electronic states (145 atoms): 339 s on one H100.", "DD-r²SCAN relaxation of the perfect supercell, and band edges in the primitive cell, in our DFT code (144 atoms): 17 s on one H200.", "HISS in our DFT code: both charges' relaxations, the points of both curves, and the searches for lower electronic states (145 atoms): 467 s on one H100.", "HISS relaxation of the perfect supercell, and band edges in the primitive cell, in our DFT code (144 atoms): 49 s on one H200.", "r²SCAN in our DFT code: both charges' relaxations, the points of both curves, and the searches for lower electronic states (145 atoms): 1,214 s on 32 vCPUs (AMD EPYC 9755).", "r²SCAN relaxation of the perfect supercell, and band edges in the primitive cell, in our DFT code (144 atoms): 20 s on 32 vCPUs (AMD EPYC)."]}